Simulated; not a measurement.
{"formula": "BiGa2OF7", "space_group": "Imm2", "property": "second-order optical susceptibility", "method": {"name": "r²SCAN perturbation theory to third order, for the electrons at low frequency with the ions held", "program": "The DFT code, with our own scripts for the figures over directions", "known_error": "In our tests on 17 crystals with gaps over 1.5 eV in r²SCAN, a main entry was typically 15% from the one measured with infrared light and at worst 3 times it, in NaNO₂, and small entries were far rougher."}, "notes": ["The response has local fields but no excitons, and keeps r²SCAN's own gap, which is about 5.2 eV on its k-mesh, though a mesh can miss the band edges.", "d is half of χ⁽²⁾, in Voigt's notation with x, y and z along a, b and c. Symmetry, and Kleinman's at low frequency, gives the entries that aren't listed, and all change sign in the inverted crystal.", "A powder's d is Kurtz and Perry's root mean square over orientations, which ignores phase matching. The largest d is a size, without its sign.", "Miller's ratio is the powder's d over the cube of the mean linear susceptibility.", "Where a cation has a lone pair, as Pb, Bi and Sn can, r²SCAN can greatly overstate the polar distortion, as it did in PbTiO₃ and Sn₂P₂S₆.", "The tests that give the known error had no compound of Bi.", "The values leave out spin–orbit coupling.", "The remaining notes are on the crystal's structure and ground state.", "With spin–orbit coupling a gap in r²SCAN is usually too narrow, so it needn't be nearer the real one than the gap without."], "values": {"powder_d_pm_per_V": 0.88, "largest_d_with_pump_and_harmonic_polarised_alike_pm_per_V": 1.05, "light_polarised_for_that_d": "at θ = 55° from z and φ = 0° from x", "d_pm_per_V": {"d31": -0.92, "d32": -0.89, "d33": 0.1}, "refractive_indices_for_light_polarised": {"along a": 1.584, "along b": 1.629, "along c": 1.622}, "miller_ratio_pm_per_V": 0.216}, "structure": {"cell": {"a": 5.9, "b": 7.218, "c": 7.317}, "sites": [["Bi", "2a", 0, 0, 0], ["Ga", "4c", 0.2466, 0, 0.4572], ["O", "2a", 0, 0, 0.2912], ["F", "2a", 0, 0, 0.6398], ["F", "2b", 0, 0.5, 0.1263], ["F", "2b", 0, 0.5, 0.7893], ["F", "8e", 0.2498, 0.2396, 0.9799]], "relaxed_in": "r²SCAN", "starting_structure": "a calculated one, made by putting other elements into a structure from the Materials Project or the Crystallography Open Database and relaxing it with the learned potential PET-OMat"}, "ground_state": {"method": "r²SCAN", "program": "dft", "energy_above_hull_meV_per_atom": 66, "magnetic_order": "none"}, "notes_on_the_results": {"notes": ["The remaining notes are on the crystal's structure and ground state.", "Without spin–orbit coupling, a wide gap in r²SCAN of an oxide of Bi is typically within about 10% of the measured edge of absorption."]}, "run_times": {"this_property": ["r²SCAN DFPT Raman tensors and χ⁽²⁾ with their ground state (11 atoms, 3×3×3 k-mesh, 5×5×5 k-mesh for the density and further k-points of its own for the field's response): 51 s on 16 vCPUs (Intel Xeon)."]}}